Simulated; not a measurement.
{"material": "amorphous HfO₂ on SiGe", "family": "amorphous insulators on silicon, germanium and other cubic channels", "design": {"channel": "SiGe", "host": "Hf", "guest": "Hf", "share": 0.4, "nitrogen": 0}, "what": "one periodic stack of amorphous HfO₂ and SiGe(001), with two interfaces", "formula": "Hf38Ge44O92Si44", "method": "A stack is periodic, with two abrupt interfaces on SiGe(001), and has no native oxide, interlayer, hydrogen or fixed charge. The insulator has just enough extra anions to take the electrons of the faces' cut bonds. The channel is an unstrained, ordered cell of eight atoms, and not a random alloy. The insulator was melted and quenched between the faces by the learned potential PET-MAD, with every mass set to 25 u, under restraints that keep the channel whole, its back bonds free of anions, the anions apart and the film unpolarised. Then r²SCAN relaxed it for up to about eight steps at one k-point, with the channel's inner planes held, and lined up the two sides by the potentials at their atoms. The insulator's edges are medians over 6 cells of the glass alone, which PET-MAD quenched and r²SCAN relaxed. They are from PBE0 with 1/ε∞ of exact exchange, in one snapshot of PET-MAD's zero-point and 300 K vibrations. The channel's edges are HSE06's at r²SCAN's lattice, with the valence edge raised as spin–orbit coupling raises r²SCAN's. The code is our DFT code, but for the channel's lattice and spin–orbit shift and the glass's ε∞, which are VASP's.", "check_against_measurements": {"summary": "This method failed its check, against internal photoemission from one group on 12 channels and photoemission from seven groups on silicon. Between channels, a change in the insulator's conduction edge over the channel's valence edge was 0.68 eV off (root mean square), where 0.5 was allowed and predicting no change gives 0.70. A change of insulator was 0.69 eV off for electrons, against 0.64, and 0.87 for holes, against 0.92. Without silica, both were about twice as far off as predicting no change. Against internal photoemission, the conduction edges of insulators other than silica lay 0.5 eV too low on silicon, on average, and 0.5 eV too high on germanium. Barriers for holes were 0.7 eV too high on average, and Al₂O₃'s and HfO₂'s on silicon 0.9 to 2.3 eV too high. Nine of the alloy channels weren't compared, SiGe among them. The channel's gap, which the barrier for electrons subtracts, is unchecked, as are the density, the permittivity and the bonds.", "properties": {}}, "caveats": ["The potential feels no long-range field, and it sets where the ions near the interface end up, and so the interface's dipole. Melting eight pairs again in r²SCAN moved their mean barriers by up to 0.7 eV, and the standard errors leave that out.", "A stack has a gap if r²SCAN gives it over 0.3 eV at its one k-point. The others are averaged in, and the mean is unsound if they are the majority.", "By our own rule, a cell is partly crystallised if its cations' strongest Bragg peak is over half a perfect crystal's. Glassy ones have 0.15 to 0.4 of it, and some lie between.", "The hybrid's gaps of these glasses can miss those of real films by about 2 eV either way. Silica's is 9.9 eV against a measured 8.9 (Afanas'ev and Stesmans, 2000)."], "this_stack": {"electron_barrier_ev": 1.978, "hole_barrier_ev": 3.375, "r2scan_gap_at_one_k_point_ev": 0.528}, "mean_of_all_stacks": {"electron_barrier_ev": 1.973, "hole_barrier_ev": 3.378, "percent_with_a_gap": 100.0}, "partly_crystallised": false, "strongest_bragg_peak_of_the_cations": 0.18, "mean_atom_of_the_channel_faces": {"bonds_to_insulator_anions": 2.0, "bonds_to_insulator_cations": 0.0, "bonds_along_the_face": 0.0, "share_with_under_four_bonds": 0.062}, "largest_force_left_ev_angstrom": 0.07, "quench_ps": 13.8, "structure_from_learned_potential": {"lattice_angstrom": [[11.106, 0.0, 0.0], [0.0, 11.106, 0.0], [0.0, 0.0, 30.111]], "sites_fractional": [["Si", 0.0386, 0.0401, 0.4562], ["Ge", 0.2367, 0.2609, 0.4602], ["Si", 0.0253, 0.5288, 0.4666], ["Ge", 0.2283, 0.745, 0.4583], ["Si", 0.537, 0.0144, 0.4713], ["Ge", 0.7267, 0.2463, 0.454], ["Si", 0.5127, 0.5179, 0.4807], ["Ge", 0.7215, 0.7191, 0.4573], ["Si", 0.1232, 0.3954, 0.4138], ["Ge", 0.3867, 0.1231, 0.4227], ["Si", 0.1236, 0.8874, 0.411], ["Ge", 0.3832, 0.6169, 0.4186], ["Si", 0.6027, 0.389, 0.4158], ["Ge", 0.8814, 0.1317, 0.4145], ["Si", 0.6164, 0.8762, 0.417], ["Ge", 0.8758, 0.6119, 0.4157], ["Si", 0.0052, 0.2581, 0.3692], ["Ge", 0.2573, 0.008, 0.3694], ["Si", 0.9996, 0.7493, 0.3701], ["Ge", 0.2535, 0.5072, 0.3678], ["Si", 0.4999, 0.2494, 0.3707], ["Ge", 0.7489, 1.0, 0.3705], ["Si", 0.4984, 0.7502, 0.3703], ["Ge", 0.7424, 0.495, 0.369], ["Si", 0.1223, 0.125, 0.3227], ["Ge", 0.3778, 0.375, 0.3227], ["Si", 0.1223, 0.625, 0.3227], ["Ge", 0.3778, 0.875, 0.3227], ["Si", 0.6223, 0.125, 0.3227], ["Ge", 0.8778, 0.375, 0.3227], ["Si", 0.6223, 0.625, 0.3227], ["Ge", 0.8778, 0.875, 0.3227], ["Si", 0.0027, 0.0, 0.2766], ["Ge", 0.2472, 0.25, 0.2766], ["Si", 0.0027, 0.5, 0.2766], ["Ge", 0.2472, 0.75, 0.2766], ["Si", 0.5027, 0.0, 0.2766], ["Ge", 0.7472, 0.25, 0.2766], ["Si", 0.5027, 0.5, 0.2766], ["Ge", 0.7472, 0.75, 0.2766], ["Si", 0.1223, 0.375, 0.2305], ["Ge", 0.3778, 0.125, 0.2305], ["Si", 0.1223, 0.875, 0.2305], ["Ge", 0.3778, 0.625, 0.2305], ["Si", 0.6223, 0.375, 0.2305], ["Ge", 0.8778, 0.125, 0.2305], ["Si", 0.6223, 0.875, 0.2305], ["Ge", 0.8778, 0.625, 0.2305], ["Si", 0.0027, 0.25, 0.1844], ["Ge", 0.2472, 0.0, 0.1844], ["Si", 0.0027, 0.75, 0.1844], ["Ge", 0.2472, 0.5, 0.1844], ["Si", 0.5027, 0.25, 0.1844], ["Ge", 0.7472, 0.0, 0.1844], ["Si", 0.5027, 0.75, 0.1844], ["Ge", 0.7472, 0.5, 0.1844], ["Si", 0.1223, 0.125, 0.1383], ["Ge", 0.3778, 0.375, 0.1383], ["Si", 0.1223, 0.625, 0.1383], ["Ge", 0.3778, 0.875, 0.1383], ["Si", 0.6223, 0.125, 0.1383], ["Ge", 0.8778, 0.375, 0.1383], ["Si", 0.6223, 0.625, 0.1383], ["Ge", 0.8778, 0.875, 0.1383], ["Si", 0.0065, 0.9968, 0.0896], ["Ge", 0.2529, 0.2438, 0.0907], ["Si", 0.005, 0.5001, 0.094], ["Ge", 0.2474, 0.7494, 0.0904], ["Si", 0.5075, 0.9927, 0.0899], ["Ge", 0.7482, 0.245, 0.0923], ["Si", 0.5065, 0.4972, 0.092], ["Ge", 0.7386, 0.7538, 0.091], ["Si", 0.1222, 0.3726, 0.0479], ["Ge", 0.3849, 0.1166, 0.0444], ["Si", 0.1215, 0.8675, 0.0409], ["Ge", 0.3898, 0.6269, 0.0453], ["Si", 0.6163, 0.3625, 0.0467], ["Ge", 0.8786, 0.1225, 0.045], ["Si", 0.619, 0.8679, 0.0366], ["Ge", 0.8702, 0.62, 0.0526], ["Si", 0.9828, 0.271, 0.0033], ["Ge", 0.2719, 0.9796, 0.9951], ["Si", 0.975, 0.7445, 0.0034], ["Ge", 0.2522, 0.5013, 0.0053], ["Si", 0.524, 0.2217, 0.9983], ["Ge", 0.7429, 0.0131, 0.9933], ["Si", 0.4745, 0.7558, 0.988], ["Ge", 0.765, 0.4709, 0.006], ["O", 0.7422, 0.7268, 0.8286], ["O", 0.2552, 0.7872, 0.6117], ["O", 0.4612, 0.3192, 0.8563], ["O", 0.9175, 0.3648, 0.6842], ["O", 0.4434, 0.5633, 0.6915], ["O", 0.015, 0.4333, 0.6097], ["Hf", 0.6243, 0.1795, 0.7736], ["O", 0.4614, 0.0906, 0.7718], ["O", 0.2025, 0.5463, 0.6558], ["O", 0.2719, 0.7629, 0.874], ["Hf", 0.502, 0.7155, 0.7473], ["O", 0.7134, 0.2497, 0.8254], ["O", 0.0773, 0.6688, 0.4812], ["O", 0.6232, 0.6138, 0.485], ["O", 0.0973, 0.6264, 0.8128], ["O", 0.7334, 0.5091, 0.9508], ["O", 0.9775, 0.1937, 0.5675], ["O", 0.453, 0.2681, 0.9555], ["O", 0.6696, 0.0233, 0.8121], ["Hf", 0.2657, 0.622, 0.712], ["O", 0.7623, 0.3006, 0.507], ["O", 0.5574, 0.8443, 0.8682], ["O", 0.5238, 0.399, 0.5161], ["O", 0.5943, 0.7462, 0.6873], ["Hf", 0.0525, 0.0878, 0.8006], ["O", 0.8764, 0.2071, 0.8829], ["O", 0.3671, 0.8517, 0.9802], ["Hf", 0.6279, 0.6924, 0.8824], ["O", 0.0661, 0.8774, 0.9222], ["Hf", 0.8471, 0.2085, 0.7113], ["O", 0.155, 0.7529, 0.7389], ["Hf", 0.5523, 0.4207, 0.7146], ["O", 0.3386, 0.6141, 0.7724], ["O", 0.8907, 0.8526, 0.9846], ["Hf", 0.1348, 0.4452, 0.8014], ["O", 0.7961, 0.507, 0.8583], ["O", 0.4059, 0.8268, 0.7929], ["O", 0.3647, 0.7827, 0.7008], ["O", 0.1901, 0.1202, 0.7653], ["O", 0.988, 0.4177, 0.8924], ["Hf", 0.6435, 0.2941, 0.5557], ["O", 0.7629, 0.7225, 0.9229], ["O", 0.7766, 0.9997, 0.9342], ["O", 0.979, 0.6945, 0.5745], ["O", 0.6366, 0.8471, 0.757], ["O", 0.3055, 0.0678, 0.6821], ["Hf", 0.3466, 0.2098, 0.6358], ["O", 0.4527, 0.5578, 0.5949], ["Hf", 0.6706, 0.9177, 0.6921], ["Hf", 0.8596, 0.08, 0.5939], ["Hf", 0.3639, 0.425, 0.5591], ["O", 0.6987, 0.3029, 0.7271], ["O", 0.1369, 0.4889, 0.7331], ["Hf", 0.4847, 0.9679, 0.8285], ["O", 0.8504, 0.9464, 0.8552], ["O", 0.2729, 0.5028, 0.8486], ["Hf", 0.9957, 0.8249, 0.7216], ["O", 0.4918, 0.5763, 0.8615], ["Hf", 0.7369, 0.0922, 0.8744], ["O", 0.4446, 0.2828, 0.6857], ["Hf", 0.076, 0.3379, 0.5583], ["Hf", 0.8905, 0.5537, 0.9204], ["Hf", 0.351, 0.9151, 0.6545], ["Hf", 0.4303, 0.4462, 0.8143], ["O", 0.6666, 0.4926, 0.6688], ["O", 0.9976, 0.9637, 0.4985], ["O", 0.2433, 0.333, 0.5147], ["Hf", 0.1941, 0.9462, 0.8869], ["O", 0.2112, 0.2729, 0.6859], ["Hf", 0.7869, 0.8779, 0.7958], ["O", 0.398, 0.5708, 0.5114], ["Hf", 0.8341, 0.4852, 0.6377], ["Hf", 0.3312, 0.206, 0.7417], ["Hf", 0.869, 0.3436, 0.837], ["O", 0.0453, 0.8179, 0.6545], ["Hf", 0.5581, 0.9703, 0.5879], ["O", 0.6338, 0.1348, 0.9837], ["O", 0.9171, 0.1941, 0.7704], ["O", 0.0084, 0.4456, 0.51], ["O", 0.8941, 0.3797, 0.9867], ["O", 0.8334, 0.8375, 0.6892], ["O", 0.1241, 0.1484, 0.4741], ["O", 0.9443, 0.461, 0.7922], ["O", 0.559, 0.0961, 0.8816], ["O", 0.2848, 0.3541, 0.7798], ["O", 0.4677, 0.2927, 0.5893], ["O", 0.2246, 0.5773, 0.5691], ["Hf", 0.0721, 0.2492, 0.8984], ["O", 0.498, 0.3162, 0.7677], ["O", 0.0605, 0.286, 0.8266], ["O", 0.5232, 0.9693, 0.6597], ["O", 0.8838, 0.1119, 0.6561], ["O", 0.9973, 0.6429, 0.965], ["O", 0.7511, 0.3784, 0.594], ["O", 0.05, 0.2087, 0.9626], ["O", 0.3916, 0.0476, 0.6009], ["O", 0.2771, 0.7971, 0.5108], ["O", 0.9494, 0.6916, 0.8785], ["O", 0.8943, 0.7365, 0.7663], ["Hf", 0.3392, 0.6093, 0.8976], ["O", 0.7127, 0.0742, 0.7247], ["Hf", 0.8677, 0.7842, 0.6257], ["O", 0.9503, 0.6179, 0.6558], ["Hf", 0.9622, 0.8044, 0.5227], ["O", 0.721, 0.9158, 0.621], ["O", 0.1425, 0.9078, 0.8183], ["O", 0.242, 0.2748, 0.8969], ["O", 0.6249, 0.1305, 0.4757], ["O", 0.267, 0.0386, 0.9404], ["Hf", 0.2275, 0.7559, 0.8059], ["Hf", 0.0994, 0.4034, 0.6749], ["Hf", 0.571, 0.6328, 0.6374], ["O", 0.6822, 0.1197, 0.5767], ["O", 0.4946, 0.7946, 0.5967], ["O", 0.5251, 0.9606, 0.5212], ["O", 0.8012, 0.7773, 0.504], ["O", 0.3438, 0.0399, 0.858], ["O", 0.9188, 0.9135, 0.5776], ["O", 0.0855, 0.0837, 0.8677], ["Hf", 0.3546, 0.7053, 0.5605], ["O", 0.4901, 0.6843, 0.9401], ["O", 0.7434, 0.6482, 0.6132], ["Hf", 0.9061, 0.6243, 0.8194], ["O", 0.2334, 0.322, 0.5989], ["Hf", 0.893, 0.8516, 0.915], ["Hf", 0.4006, 0.196, 0.897], ["Hf", 0.1139, 0.6639, 0.6168], ["O", 0.9475, 0.9606, 0.7625], ["O", 0.2571, 0.5327, 0.9491], ["O", 0.5589, 0.5445, 0.7672]]}, "structure_after_r2scan": {"lattice_angstrom": [[11.106, 0.0, 0.0], [0.0, 11.106, 0.0], [0.0, 0.0, 30.111]], "sites_fractional": [["Si", 0.0365, 0.0413, 0.455], ["Ge", 0.2336, 0.2609, 0.4597], ["Si", 0.0228, 0.5308, 0.4651], ["Ge", 0.2272, 0.7486, 0.458], ["Si", 0.5361, 0.0175, 0.4701], ["Ge", 0.7281, 0.2463, 0.4538], ["Si", 0.5108, 0.5193, 0.4776], ["Ge", 0.7199, 0.7208, 0.4573], ["Si", 0.1236, 0.3965, 0.4137], ["Ge", 0.3852, 0.1267, 0.4234], ["Si", 0.1234, 0.8889, 0.4108], ["Ge", 0.3803, 0.6196, 0.4192], ["Si", 0.6047, 0.3877, 0.4165], ["Ge", 0.88, 0.1335, 0.4143], ["Si", 0.616, 0.8766, 0.4172], ["Ge", 0.8725, 0.6151, 0.4157], ["Si", 0.0048, 0.2586, 0.3689], ["Ge", 0.258, 0.0085, 0.3692], ["Si", 0.9996, 0.7497, 0.3698], ["Ge", 0.2543, 0.5073, 0.3675], ["Si", 0.5005, 0.2504, 0.3706], ["Ge", 0.7488, 0.9996, 0.3702], ["Si", 0.4976, 0.7505, 0.37], ["Ge", 0.7421, 0.4946, 0.3686], ["Si", 0.1223, 0.125, 0.3227], ["Ge", 0.3778, 0.375, 0.3227], ["Si", 0.1223, 0.625, 0.3227], ["Ge", 0.3778, 0.875, 0.3227], ["Si", 0.6223, 0.125, 0.3227], ["Ge", 0.8778, 0.375, 0.3227], ["Si", 0.6223, 0.625, 0.3227], ["Ge", 0.8778, 0.875, 0.3227], ["Si", 0.0027, 0.0, 0.2766], ["Ge", 0.2472, 0.25, 0.2766], ["Si", 0.0027, 0.5, 0.2766], ["Ge", 0.2472, 0.75, 0.2766], ["Si", 0.5027, 0.0, 0.2766], ["Ge", 0.7472, 0.25, 0.2766], ["Si", 0.5027, 0.5, 0.2766], ["Ge", 0.7472, 0.75, 0.2766], ["Si", 0.1223, 0.375, 0.2305], ["Ge", 0.3778, 0.125, 0.2305], ["Si", 0.1223, 0.875, 0.2305], ["Ge", 0.3778, 0.625, 0.2305], ["Si", 0.6223, 0.375, 0.2305], ["Ge", 0.8778, 0.125, 0.2305], ["Si", 0.6223, 0.875, 0.2305], ["Ge", 0.8778, 0.625, 0.2305], ["Si", 0.0027, 0.25, 0.1844], ["Ge", 0.2472, 0.0, 0.1844], ["Si", 0.0027, 0.75, 0.1844], ["Ge", 0.2472, 0.5, 0.1844], ["Si", 0.5027, 0.25, 0.1844], ["Ge", 0.7472, 0.0, 0.1844], ["Si", 0.5027, 0.75, 0.1844], ["Ge", 0.7472, 0.5, 0.1844], ["Si", 0.1223, 0.125, 0.1383], ["Ge", 0.3778, 0.375, 0.1383], ["Si", 0.1223, 0.625, 0.1383], ["Ge", 0.3778, 0.875, 0.1383], ["Si", 0.6223, 0.125, 0.1383], ["Ge", 0.8778, 0.375, 0.1383], ["Si", 0.6223, 0.625, 0.1383], ["Ge", 0.8778, 0.875, 0.1383], ["Si", 0.0062, 0.9957, 0.0902], ["Ge", 0.253, 0.2451, 0.0915], ["Si", 0.0043, 0.5012, 0.0943], ["Ge", 0.2477, 0.7493, 0.0907], ["Si", 0.506, 0.9932, 0.0898], ["Ge", 0.749, 0.2439, 0.0925], ["Si", 0.506, 0.4968, 0.0925], ["Ge", 0.7392, 0.7531, 0.0914], ["Si", 0.1209, 0.3715, 0.0482], ["Ge", 0.3823, 0.1184, 0.0446], ["Si", 0.1214, 0.8675, 0.0413], ["Ge", 0.3911, 0.627, 0.0455], ["Si", 0.6165, 0.3633, 0.0471], ["Ge", 0.8787, 0.1192, 0.045], ["Si", 0.6191, 0.8673, 0.0366], ["Ge", 0.8709, 0.6206, 0.0522], ["Si", 0.9822, 0.2686, 0.0045], ["Ge", 0.2706, 0.9792, 0.9964], ["Si", 0.9738, 0.7488, 0.0037], ["Ge", 0.2515, 0.5026, 0.0059], ["Si", 0.5235, 0.2222, 0.9993], ["Ge", 0.7406, 0.0128, 0.9941], ["Si", 0.4733, 0.7574, 0.989], ["Ge", 0.7654, 0.4704, 0.0073], ["O", 0.742, 0.7329, 0.8276], ["O", 0.2578, 0.7881, 0.6116], ["O", 0.4605, 0.3293, 0.8568], ["O", 0.918, 0.3706, 0.6823], ["O", 0.4449, 0.5688, 0.6914], ["O", 0.0183, 0.4426, 0.6088], ["Hf", 0.6273, 0.185, 0.7726], ["O", 0.4638, 0.0974, 0.7724], ["O", 0.2015, 0.5522, 0.6565], ["O", 0.2712, 0.7661, 0.8743], ["Hf", 0.5047, 0.7213, 0.7464], ["O", 0.7204, 0.254, 0.8235], ["O", 0.0753, 0.6704, 0.4805], ["O", 0.622, 0.6151, 0.4846], ["O", 0.0967, 0.6306, 0.8123], ["O", 0.7359, 0.5117, 0.9522], ["O", 0.9795, 0.2007, 0.5669], ["O", 0.454, 0.2693, 0.9559], ["O", 0.6714, 0.0283, 0.8117], ["Hf", 0.2683, 0.6276, 0.7117], ["O", 0.7645, 0.3002, 0.5071], ["O", 0.561, 0.8527, 0.8685], ["O", 0.5215, 0.3998, 0.5146], ["O", 0.5972, 0.7507, 0.6866], ["Hf", 0.0565, 0.0909, 0.7994], ["O", 0.8746, 0.2113, 0.8841], ["O", 0.3653, 0.8522, 0.9814], ["Hf", 0.628, 0.6985, 0.8814], ["O", 0.0652, 0.8836, 0.9223], ["Hf", 0.8478, 0.2127, 0.7077], ["O", 0.1575, 0.7575, 0.739], ["Hf", 0.5557, 0.4257, 0.7136], ["O", 0.3401, 0.6178, 0.7722], ["O", 0.8873, 0.8547, 0.9846], ["Hf", 0.1335, 0.4493, 0.8011], ["O", 0.7933, 0.5162, 0.8597], ["O", 0.4085, 0.8309, 0.7935], ["O", 0.3673, 0.7892, 0.701], ["O", 0.1974, 0.1234, 0.7663], ["O", 0.984, 0.4211, 0.8945], ["Hf", 0.6433, 0.2989, 0.5545], ["O", 0.7635, 0.7246, 0.922], ["O", 0.774, 0.0024, 0.9344], ["O", 0.9799, 0.6997, 0.5738], ["O", 0.6378, 0.8536, 0.756], ["O", 0.3074, 0.073, 0.6816], ["Hf", 0.3481, 0.2154, 0.6351], ["O", 0.455, 0.5597, 0.595], ["Hf", 0.6722, 0.9229, 0.6907], ["Hf", 0.8597, 0.0848, 0.5904], ["Hf", 0.3659, 0.428, 0.558], ["O", 0.6997, 0.3069, 0.726], ["O", 0.1366, 0.4922, 0.7332], ["Hf", 0.4855, 0.9749, 0.8282], ["O", 0.8505, 0.95, 0.855], ["O", 0.2719, 0.5091, 0.8482], ["Hf", 0.9962, 0.8248, 0.7207], ["O", 0.4911, 0.5842, 0.8607], ["Hf", 0.7385, 0.0953, 0.8744], ["O", 0.4473, 0.2877, 0.6853], ["Hf", 0.0777, 0.3442, 0.5573], ["Hf", 0.8884, 0.5616, 0.921], ["Hf", 0.3516, 0.9199, 0.6536], ["Hf", 0.4301, 0.4534, 0.8133], ["O", 0.6696, 0.4986, 0.6683], ["O", 0.9937, 0.9655, 0.4974], ["O", 0.2435, 0.3332, 0.5145], ["Hf", 0.1947, 0.9502, 0.8871], ["O", 0.2139, 0.2798, 0.6866], ["Hf", 0.7881, 0.8839, 0.7948], ["O", 0.3988, 0.573, 0.5114], ["Hf", 0.8361, 0.4915, 0.636], ["Hf", 0.3337, 0.2128, 0.7413], ["Hf", 0.8668, 0.3542, 0.8404], ["O", 0.0485, 0.8217, 0.6538], ["Hf", 0.5582, 0.9746, 0.5864], ["O", 0.6324, 0.1344, 0.9848], ["O", 0.9345, 0.1925, 0.7622], ["O", 0.0073, 0.4494, 0.5093], ["O", 0.8897, 0.3744, 0.9893], ["O", 0.8361, 0.8455, 0.688], ["O", 0.123, 0.148, 0.4738], ["O", 0.9415, 0.4654, 0.7937], ["O", 0.5607, 0.106, 0.8805], ["O", 0.2849, 0.3585, 0.7801], ["O", 0.4688, 0.2962, 0.5894], ["O", 0.2268, 0.5784, 0.569], ["Hf", 0.071, 0.2512, 0.8987], ["O", 0.4998, 0.3228, 0.7674], ["O", 0.0559, 0.2909, 0.8271], ["O", 0.5237, 0.9732, 0.6591], ["O", 0.8803, 0.1154, 0.6527], ["O", 0.9982, 0.6489, 0.9648], ["O", 0.7505, 0.3841, 0.593], ["O", 0.0479, 0.2101, 0.9626], ["O", 0.3924, 0.0512, 0.6004], ["O", 0.2755, 0.7979, 0.5111], ["O", 0.9499, 0.6984, 0.878], ["O", 0.8932, 0.7371, 0.7648], ["Hf", 0.3395, 0.6132, 0.8977], ["O", 0.7151, 0.078, 0.7243], ["Hf", 0.869, 0.7904, 0.6245], ["O", 0.9508, 0.6248, 0.656], ["Hf", 0.9619, 0.8054, 0.5209], ["O", 0.7198, 0.9182, 0.6198], ["O", 0.1469, 0.9121, 0.818], ["O", 0.2411, 0.2779, 0.8981], ["O", 0.6276, 0.1303, 0.4761], ["O", 0.2659, 0.0375, 0.9415], ["Hf", 0.23, 0.7599, 0.8059], ["Hf", 0.1004, 0.4084, 0.6746], ["Hf", 0.5734, 0.6381, 0.6362], ["O", 0.6808, 0.1238, 0.5759], ["O", 0.496, 0.7976, 0.5962], ["O", 0.5218, 0.9627, 0.5201], ["O", 0.7998, 0.778, 0.5046], ["O", 0.3457, 0.0448, 0.8593], ["O", 0.919, 0.9179, 0.5764], ["O", 0.0862, 0.0878, 0.8672], ["Hf", 0.3569, 0.7069, 0.5599], ["O", 0.4908, 0.6892, 0.9404], ["O", 0.7451, 0.6538, 0.6123], ["Hf", 0.9065, 0.6309, 0.8189], ["O", 0.2338, 0.3264, 0.5992], ["Hf", 0.8932, 0.8562, 0.9149], ["Hf", 0.4021, 0.2033, 0.8967], ["Hf", 0.1151, 0.6666, 0.6155], ["O", 0.9512, 0.9583, 0.7635], ["O", 0.2595, 0.5363, 0.9498], ["O", 0.5613, 0.5504, 0.7664]]}, "definitions": "The barrier for holes is the channel's valence edge less the insulator's, and that for electrons is the insulator's conduction edge less the channel's. By our own rule, the glass's valence edge passes over one filled level for every 20 anions, which in oxides usually puts it 0.2 to 0.7 eV under the highest, and with nitrogen can put it further. Its conduction edge passes over up to as many empty levels that are spread over fewer than ten atoms.", "run_times": ["r²SCAN and HSE06 on the channel's crystal in our DFT code (8 atoms): 40 s on 16 vCPUs (AMD EPYC).", "melt, quench and vibrations of the glass with PET-MAD, 6 runs (99 atoms): 858 to 1,550 s each on 4 vCPUs (AMD EPYC, Intel Xeon).", "r²SCAN relaxation of the glass in our DFT code, 6 runs (99 atoms): 121 to 575 s each on 16 vCPUs (AMD EPYC, Intel Xeon).", "levels of the glass in our DFT code, once with HSE06 and twice with dielectric-dependent PBE0, 6 runs (99 atoms): 457 to 883 s each on 16 vCPUs (AMD EPYC, Intel Xeon).", "melt and quench of the insulator on the channel with PET-MAD, 10 runs (218 atoms): 521 to 1,100 s each on 16 vCPUs (AMD EPYC, Intel Xeon).", "r²SCAN relaxation of the stack in our DFT code, 10 runs (218 atoms): 183 to 471 s each on 16 vCPUs (AMD EPYC, Intel Xeon)."]}